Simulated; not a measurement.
{"formula": "LaCr4Al8", "space_group": "I4/mmm", "property": "plasma frequency and Fermi velocity", "method": {"name": "r²SCAN", "program": "The DFT code and BoltzTraP2 26.3.1", "known_error": "In our tests on 28 metals, its plasma frequencies missed the measured ones by 13% in the median and were mostly too high, most of all in the magnets Fe and FeSn, at 1.7 and 2.6 times the measured."}, "notes": ["BoltzTraP2 interpolated the bands from 343 irreducible k-points. The sums over the Fermi surface are at 300 K, without spin–orbit coupling. The plasma frequency is Drude's, unscreened. All electrons are taken to have one mean free path λ, which isn't calculated. Correlations that make electrons heavier are left out.", "These are the figures of the magnetic order that is given, and can change much with that order.", "The remaining notes are on the crystal's structure and ground state.", "r²SCAN puts the magnetic metals Cr, Fe and Co too low in energy beside many of their compounds, so one that has been made can seem unstable, most of all where that element is among its competing phases.", "r²SCAN can give a metal moments that are too large, or that the real one lacks, and can choose the wrong order."], "structure": {"cell": {"a": 9.152, "c": 5.23}, "sites": [["La", "2a", 0, 0, 0], ["Cr", "8f", 0.25, 0.25, 0.25], ["Al", "8i", 0.3519, 0, 0], ["Al", "8j", 0.2709, 0.5, 0]], "relaxed_in": "r²SCAN", "starting_structure": "a calculated one from the Materials Project"}, "values": {"plasma_frequency_eV": 2.02, "rms_fermi_velocity_1e5_m_per_s": 3.26, "resistivity_times_mean_free_path_1e-16_ohm_m2": 40.6, "lowest_plasma_frequency_eV": 1.63, "highest_plasma_frequency_eV": 2.19, "resistivity_times_mean_free_path_along_best_axis_1e-16_ohm_m2": 34.2, "resistivity_times_mean_free_path_along_worst_axis_1e-16_ohm_m2": 65.2}, "ground_state": {"method": "r²SCAN", "program": "dft", "energy_above_hull_meV_per_atom": 9, "magnetic_order": "antiferromagnetic"}, "notes_on_the_results": {"notes": ["The plasma frequency is 2.19 eV in the ab plane and 1.63 along c, with a root mean square of 2.02.", "The resistivity times λ is 34.2 × 10⁻¹⁶ Ω m² in the ab plane and 65.2 along c, with a harmonic mean of 40.6."]}, "run_times": {"this_property": ["r²SCAN single point with band energies, 7 runs (26 atoms, 192 k-points, spin-polarised): from 29 s (bands at 30 k-points) to 79 s (bands at 320 k-points) on 16 vCPUs (AMD EPYC), summing to 7.0 min.", "BoltzTraP2, band interpolation and Boltzmann transport, 4 runs (26 atoms, 16 bands): from 3 s (30 irreducible k-points) to 5 s (343 irreducible k-points) on 4 vCPUs (AMD EPYC), summing to 15 s.", "Together these used 1.9 vCPU-hours."]}}